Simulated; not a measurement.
{"formula": "Ba2RhIn", "space_group": "Amm2", "property": "electric field gradients and quadrupole couplings", "method": {"name": "r²SCAN", "program": "dft", "known_error": "In our tests on 74 crystals, 83 quadrupole couplings of various elements lay typically 10% from the measured ones, and within 25% four times in five, though small ones can be far off."}, "notes": ["The gradients are for atoms at rest. Vzz is the tensor's principal value of largest size. A coupling is the size of eQVzz/h, for the isotope's tabulated quadrupole moment Q (Stone, IAEA, INDC(NDS)-0833, 2021). A site's number counts its element's sites in the structure's order.", "Spin–orbit coupling is left out, which can move the gradients at and beside In. In our tests it moved some heavy elements' by next to nothing, and Bi's in Bi₂Se₃ by over half."], "caution": "Some of these results are doubtful; see the notes after them.", "values": {"sites": {"Ba1": {"Vzz_1e21_V_per_m2": 6.7, "asymmetry": 0.82, "isotope": "137Ba", "quadrupole_coupling_size_MHz": 38.2, "highest_NQR_line_MHz": 21.1}, "Ba2": {"Vzz_1e21_V_per_m2": 5.32, "asymmetry": 0.5, "isotope": "137Ba", "quadrupole_coupling_size_MHz": 30.4, "highest_NQR_line_MHz": 15.8}, "Rh": {"Vzz_1e21_V_per_m2": 4.97, "asymmetry": 0.93}, "In": {"Vzz_1e21_V_per_m2": 13.9, "asymmetry": 0.22, "Vzz_axis": "along b", "isotope": "115In", "quadrupole_coupling_size_MHz": 260, "highest_NQR_line_MHz": 43.2}}}, "structure": {"cell": {"a": 4.791, "b": 4.79, "c": 12.646}, "sites": [["Ba", "2a", 0, 0, 0], ["Ba", "2b", 0.5, 0, 0.2717], ["Rh", "2a", 0, 0, 0.6682], ["In", "2b", 0.5, 0, 0.5728]], "relaxed_in": "r²SCAN", "starting_structure": "a calculated one from the Alexandria database"}, "ground_state": {"method": "r²SCAN", "program": "dft", "energy_above_hull_meV_per_atom": 60, "magnetic_order": "none"}, "notes_on_the_results": {"notes": ["By Löwdin's projections, In's p orbital along the axis of Vzz holds 0.64 electrons, and the two across it 0.77 each on average. These counts move charge from anions to cations, so they compare only between sites with like neighbours, and to about 0.03 electron. In our tests an imbalance of under 0.2 electron followed the gradient poorly.", "At Ba1, Ba2 and Rh, a coarser mesh of k-points may change the gradient by up to a quarter, or by 0.04 × 10²¹ V/m² where it is small.", "Where the asymmetry is near 1, Vzz's sign and axis say little.", "The remaining notes are on the crystal's structure and ground state.", "Another structure of this formula, one from Alexandria in space group Cm, lies 38 meV per atom below the crystal."]}, "run_times": {"this_property": ["r²SCAN single point with electric field gradients, 2 runs (4 atoms): 13 s (2,880 k-points) and 27 s (7,344 k-points) on 16 vCPUs (AMD EPYC).", "r²SCAN single point (4 atoms, 1,512 k-points): 88 s on 4 vCPUs (Intel Xeon).", "Together these used 17 vCPU-minutes."]}}